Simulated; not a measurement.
{"formula": "AgBiW2O8", "space_group": "I-4", "property": "surface energy and band edges", "of": {"face": "(1 1 0)", "terminations": ["O, with half a plane of O at 1.09 Å and AgW at 1.44 Å beneath it as cut", "half a plane of O, with O at 1.20 Å, BiW at 1.49 Å, O at 1.78 Å, O at 1.93 Å, 2 O at 3.00 Å and AgW at 3.37 Å beneath it as cut"]}, "method": {"name": "r²SCAN on a slab", "program": "dft"}, "notes": ["The cut isn't flat, but goes round some atoms.", "The cut breaks 9.3 Ag–O (2.52 to 2.55 Å) and 9.3 Bi–O (2.45 to 2.48 Å) bonds per nm², for the two new faces together.", "The slab's two sides differ, so its energy and stress are their means, and any pair of numbers is in the order of the terminations.", "The slab is bare and stoichiometric. A learned potential (PET-OMat) chose its cut.", "The values leave out spin–orbit coupling.", "The remaining notes are on the crystal's structure and ground state.", "r²SCAN puts Cu's and Ag's filled d levels too high, so such a compound's gap is typically 0.8 to 1.5 eV too narrow, and can close.", "With spin–orbit coupling a gap in r²SCAN is usually too narrow, so it needn't be nearer the real one than the gap without."], "caution": "Some of these results are doubtful; see the notes after them.", "values": {"mean_surface_energy_J_per_m2": null, "ionisation_energy_eV": null, "electron_affinity_eV": null}, "structure": {"cell": {"a": 5.311, "c": 11.467}, "sites": [["Ag", "2a", 0, 0, 0], ["Bi", "2c", 0, 0.5, 0.25], ["W", "2b", 0, 0, 0.5], ["W", "2d", 0, 0.5, 0.75], ["O", "8g", 0.1457, 0.237, 0.4116], ["O", "8g", 0.1592, 0.7371, 0.8331]], "relaxed_in": "r²SCAN", "starting_structure": "a calculated one from the Open Quantum Materials Database", "slab": {"atoms": 60, "thickness_A": 18.8, "surface_cell": {"a": 6.85, "b": 6.85, "gamma": 113.5}}}, "ground_state": {"method": "r²SCAN", "program": "dft", "energy_above_hull_meV_per_atom": 11, "magnetic_order": "none"}, "notes_on_the_results": {"notes": ["As cut, the slab has an electric field inside, from a polar cut or from charge that passes between its sides, and it wasn't relaxed. Another termination of this face needn't have one. Such a field tilts a slab's levels, and makes its energy depend on its thickness. So its figures are unreliable, and none is given as a value.", "The remaining notes are on the crystal's structure and ground state.", "The crystal lies 11 meV per atom above another structure of this formula, one from the Materials Project in space group C2/m."], "on_the_method": {"known_error": "None applies, since it gives no value."}}, "run_times": {"this_property": ["The learned potential PET-OMat, first guess at the structure, which DFT may not use (12 atoms): 11 s on 4 vCPUs (AMD EPYC).", "The learned potential PET-OMat, screening and relaxations of candidate slabs, 5 runs (at most 128 atoms): from 65 s (1 face) to 11 min (12 faces) on 16 vCPUs, summing to 21 min.", "r²SCAN single point, 20 runs: from 15 s (48 atoms, 4 k-points, cell with vacuum) to 11 min (96 atoms, 48 k-points, cell with vacuum) on 16 vCPUs, summing to 51 min.", "r²SCAN single point, 5 runs (12 atoms): from 12 s (63 k-points) to 20 s (80 k-points) on 4 vCPUs (Intel Xeon), summing to 83 s.", "r²SCAN relaxation in a fixed cell, 2 runs (9 k-points, cell with vacuum): 45 s (48 atoms, 8 steps) and 2.0 min (72 atoms, 9 steps) on 16 vCPUs (Intel Xeon).", "r²SCAN single point with band energies (72 atoms, 9 k-points, bands at 20 k-points, cell with vacuum): 2.2 min on 16 vCPUs (Intel Xeon).", "r²SCAN single point with band energies, 2 runs (12 atoms, bands at 1 k-point): 10 s (75 k-points) and 10 s (4×4×4 k-mesh) on 4 vCPUs (Intel Xeon).", "HSE06 single point with band energies (12 atoms, 75 k-points, bands at 5 k-points): 32 s on 16 vCPUs (Intel Xeon).", "HSE06 single point (48 atoms, 4 k-points, cell with vacuum): 1.8 min on 16 vCPUs (Intel Xeon).", "Together these used 21 vCPU-hours.", "These runs were for 7 cuts of its faces together."]}}